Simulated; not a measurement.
{"material": "amorphous ErYO₃ on GaN", "family": "amorphous insulators on GaN and silicon carbide", "design": {"channel": "GaN", "host": "Y", "guest": "Er", "share": 0.5, "nitrogen": 0}, "what": "band alignment of amorphous ErYO₃ on GaN(0001)", "method": "The line-up is the mean of 10 stacks in r²SCAN, and the insulator's edges are the median of 6 vibrating cells in dielectric-dependent PBE0. All were quenched with the learned potential PET-MAD. The channel's edges are HSE06's, with spin–orbit coupling. The code is our DFT code, but for the channel's lattice and spin–orbit shift and the permittivity, which are VASP's. The interfaces are abrupt, with no interlayer. A stack has a gap if r²SCAN gives it over 0.3 eV at its one k-point. The others are averaged in, and the barriers are unsound if they are the majority. The optical permittivity is from r²SCAN in VASP.", "check_against_measurements": {"summary": "Barriers for holes were compared with 18 photoemission values from three groups, mostly of simple oxides on GaN. A change of insulator within one group's values was 0.63 eV off, against 1.03 eV for predicting no change, but among the metal oxides alone it was hardly better than predicting no change. Barriers for electrons failed the same check (1.6 eV off, no better than no change), and oxynitrides, the interface's own dipole and the other properties are unchecked.", "properties": {"barrier for holes": {"bar": "missed, with an error in a change of 0.63 eV, where 0.5 was allowed and predicting no change gives 1.03", "least_change_taken_as_resolved": "0.65 eV"}}, "failed": {"barrier for electrons": "an error in a change of 1.63 eV, against a bar of 0.50 and 1.60 for predicting no change"}}, "known_limit": "Against 12 measured cases on GaN and SiC, ten of this method's conduction edges were within about 0.8 eV, as often high as low. MgO's was about 3 eV too low, and that of an oxide of Al and Ti 1.5 eV too high. So a change in the barrier for electrons between insulators was no better than predicting none. Where our DFT code holds a lanthanide's 4f shell in the core, it uses pslibrary's PAW files with an added f projector. That projector was set by agreement with VASP, so a repeat in VASP isn't wholly independent.", "caveats": ["The learned potential treated Er as Y. DFT has Er with its 4f shell in the core, so the edges leave out any 4f levels.", "By our own rule, a cell is partly crystallised if its cations' strongest Bragg peak is over half a perfect crystal's. Glassy ones have 0.15 to 0.4 of it, and some lie between.", "The hybrid's gaps of these glasses can miss those of real films by about 2 eV either way. Silica's is 9.9 eV against a measured 8.9 (Afanas'ev and Stesmans, 2000), and MgO's barriers on GaN are 2.3 eV for holes and 0.1 for electrons, against a measured 1.2 and 2.8 (Supardan and colleagues, 2019)."], "percent_of_stacks_with_a_gap": 100.0, "channel_gap_ev": 3.154, "values": {"electron_barrier_ev": 1.247, "hole_barrier_ev": 1.02, "insulator_gap_ev": 5.421, "density_g_cm3": 6.784, "optical_permittivity": 3.763}, "standard_errors_of_sampling": {"electron_barrier_ev": 0.198, "hole_barrier_ev": 0.131, "insulator_gap_ev": 0.163, "density_g_cm3": 0.043, "optical_permittivity": 0.019}, "partly_crystallised_but_counted_with_the_rest": {"stacks": "1 of 10", "cells_of_the_glass": "3 of 6"}, "definitions": "The barrier for holes is the channel's valence edge less the insulator's, and that for electrons is the insulator's conduction edge less the channel's. By our own rule, the glass's valence edge passes over one filled level for every 20 anions, which in oxides usually puts it 0.2 to 0.7 eV under the highest, and with nitrogen can put it further. Its conduction edge passes over up to as many empty levels that are spread over fewer than ten atoms.", "run_times": ["r²SCAN and HSE06 on the channel's crystal in our DFT code (4 atoms): 11 s on 16 vCPUs (Intel Xeon).", "melt, quench and vibrations of the glass with PET-MAD, 6 runs (100 atoms): 722 to 1,623 s each on 4 vCPUs (Intel Xeon).", "r²SCAN relaxation of the glass in our DFT code, 6 runs (100 atoms): 269 to 690 s each on 16 vCPUs (Intel Xeon).", "levels of the glass in our DFT code, once with HSE06 and twice with dielectric-dependent PBE0, 6 runs (100 atoms): 216 to 736 s each on 16 vCPUs (AMD EPYC, Intel Xeon).", "melt and quench of the insulator on the channel with PET-MAD, 10 runs (282 atoms): 687 to 2,097 s each on 16 vCPUs (AMD EPYC, Intel Xeon).", "r²SCAN relaxation of the stack in our DFT code, 10 runs (372 atoms): 693 to 1,261 s each on 16 vCPUs (Intel Xeon)."]}